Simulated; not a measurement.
{"material": "amorphous Zr₀.₉Al₀.₁O₁.₆₇N₀.₁₉ on Si", "family": "amorphous insulators on silicon, germanium and other cubic channels", "design": {"channel": "Si", "host": "Zr", "guest": "Al", "share": 0.1, "nitrogen": 0.1}, "what": "band alignment of amorphous Zr₀.₉Al₀.₁O₁.₆₇N₀.₁₉ and Si(001), as the mean of 10 stacks", "method": "A stack is periodic, with two abrupt interfaces on Si(001), and has no native oxide, interlayer, hydrogen or fixed charge. The insulator has just enough extra anions to take the electrons of the faces' cut bonds. The insulator was melted and quenched between the faces by the learned potential PET-MAD, with every mass set to 25 u, under restraints that keep the channel whole, its back bonds free of anions, the anions apart and the film unpolarised. Then r²SCAN relaxed it for up to about eight steps at one k-point, with the channel's inner planes held, and lined up the two sides by the potentials at their atoms. The insulator's edges are medians over 6 cells of the glass alone, which PET-MAD quenched and r²SCAN relaxed. They are from PBE0 with 1/ε∞ of exact exchange, in one snapshot of PET-MAD's zero-point and 300 K vibrations. The channel's edges are HSE06's at r²SCAN's lattice, with the valence edge raised as spin–orbit coupling raises r²SCAN's. The code is our DFT code, but for the channel's lattice and spin–orbit shift and the glass's ε∞, which are VASP's. The optical permittivity is from r²SCAN in VASP.", "check_against_measurements": {"summary": "This method failed its check, against internal photoemission from one group on 12 channels and photoemission from seven groups on silicon. Between channels, a change in the insulator's conduction edge over the channel's valence edge was 0.68 eV off (root mean square), where 0.5 was allowed and predicting no change gives 0.70. A change of insulator was 0.69 eV off for electrons, against 0.64, and 0.87 for holes, against 0.92. Without silica, both were about twice as far off as predicting no change. Against internal photoemission, the conduction edges of insulators other than silica lay 0.5 eV too low on silicon, on average, and 0.5 eV too high on germanium. Barriers for holes were 0.7 eV too high on average, and Al₂O₃'s and HfO₂'s on silicon 0.9 to 2.3 eV too high. Nine of the alloy channels weren't compared, SiGe among them. The channel's gap, which the barrier for electrons subtracts, is unchecked, as are the density, the permittivity and the bonds.", "properties": {}}, "caveats": ["The potential feels no long-range field, and it sets where the ions near the interface end up, and so the interface's dipole. Melting eight pairs again in r²SCAN moved their mean barriers by up to 0.7 eV, and the standard errors leave that out.", "A stack has a gap if r²SCAN gives it over 0.3 eV at its one k-point. The others are averaged in, and the mean is unsound if they are the majority.", "By our own rule, a cell is partly crystallised if its cations' strongest Bragg peak is over half a perfect crystal's. Glassy ones have 0.15 to 0.4 of it, and some lie between.", "The hybrid's gaps of these glasses can miss those of real films by about 2 eV either way. Silica's is 9.9 eV against a measured 8.9 (Afanas'ev and Stesmans, 2000)."], "why_null": "On silicon, melts by this potential put the conduction edges of Al₂O₃, AlN and ZrO₂ 0.9 to 1.7 eV below those from internal photoemission, so such melts' barriers are left null where the cations are mostly Al or mostly Zr.", "against_photoemission": "This very pair wasn't compared. In the check's ZrO₂ on Si, the insulator's conduction edge over the channel's valence edge is 0.57 eV below the median of 3 series of measurements (whose values span 1.0 eV), and the barrier for holes is 0.30 eV above the median of 3 series of measurements (whose values span 0.6 eV). Nitrogen moves the valence edge, and this design may miss by another amount.", "percent_of_stacks_with_a_gap": 70.0, "channel_gap_ev": 1.117, "values": {"electron_barrier_ev": null, "hole_barrier_ev": null, "insulator_gap_ev": 4.816, "density_g_cm3": 5.091, "optical_permittivity": 4.628}, "standard_errors_of_sampling": {"electron_barrier_ev": null, "hole_barrier_ev": null, "insulator_gap_ev": 0.116, "density_g_cm3": 0.032, "optical_permittivity": 0.031}, "standard_deviation_between_stacks_ev": 0.3, "with_the_glass_edges_from": {"r2scan": {"electron_barrier_ev": null, "hole_barrier_ev": null}, "hse06": {"electron_barrier_ev": null, "hole_barrier_ev": null}, "dielectric_dependent_pbe0_at_rest": {"electron_barrier_ev": null, "hole_barrier_ev": null}}, "partly_crystallised_but_counted_with_the_rest": {"stacks": "0 of 10", "cells_of_the_glass": "0 of 6"}, "definitions": "The barrier for holes is the channel's valence edge less the insulator's, and that for electrons is the insulator's conduction edge less the channel's. By our own rule, the glass's valence edge passes over one filled level for every 20 anions, which in oxides usually puts it 0.2 to 0.7 eV under the highest, and with nitrogen can put it further. Its conduction edge passes over up to as many empty levels that are spread over fewer than ten atoms.", "run_times": ["r²SCAN and HSE06 on the channel's crystal in our DFT code (8 atoms): 26 s on 16 vCPUs (Intel Xeon).", "melt, quench and vibrations of the glass with PET-MAD, 6 runs (103 atoms): 1,138 to 2,050 s each on 4 vCPUs (AMD EPYC, Intel Xeon).", "r²SCAN relaxation of the glass in our DFT code, 6 runs (103 atoms): 181 to 484 s each on 16 vCPUs (AMD EPYC, Intel Xeon).", "levels of the glass in our DFT code, once with HSE06 and twice with dielectric-dependent PBE0, 6 runs (103 atoms): 314 to 489 s each on 16 vCPUs (Intel Xeon).", "melt and quench of the insulator on the channel with PET-MAD, 10 runs (217 atoms): 879 to 1,432 s each on 16 vCPUs (AMD EPYC).", "r²SCAN relaxation of the stack in our DFT code, 10 runs (217 atoms): 116 to 208 s each on 16 vCPUs (AMD EPYC, Intel Xeon)."]}